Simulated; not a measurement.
{"series": "Interstitial N at the dislocations of Nb", "what_changes": "the dislocation", "about": "These values are gathered from the members' own records, and the series may have further members that aren't given here. A pair of members is compared in the methods that have both. The methods disagree on it if two put it in opposite orders, each by more than any stated margin, and it's otherwise too close to tell if one is within that margin. Signs are counted likewise. A percentage is null where the mean size is within the margin. Agreement between methods doesn't show that they're right.", "quantities": [{"quantity": "the binding energy at the best place found, in eV (positive for attraction)", "methods_and_checks": ["Plane-wave PAW DFT, on periodic arrays of dislocations 1 to 4 nm apart. PBEsol relaxed the structures, or RPBE those of Fe, Co and Ni, and the other methods are single points. This kind of calculation narrowly missed its check against measurements. r²SCAN gave 9 of 13 bindings within a factor of 1.5 (median error 18%), while H in Al, N in Fe, O in Ta and Ag in Al were 36 to 70% too weak. Differences between like cases had 13 of 16 signs right, but a median error of 53%, where 50% was allowed. That covers only the hosts Al, Fe, Ni, Cu, Ag, Ta and W."], "members": [{"member": "1/2⟨111⟩ edge dislocation", "PBEsol": 0.29, "r²SCAN": 0.22, "RPBE": 0.27}, {"member": "1/2⟨111⟩ screw dislocation", "PBEsol": 0.16, "r²SCAN": 0.12, "RPBE": 0.16}, {"member": "1/2⟨111⟩ 71° mixed dislocation", "PBEsol": 0.25, "r²SCAN": 0.19, "RPBE": 0.23}], "agreement": {"margin": 0.03, "all methods": {"on_each_member's_sign": {"agree": 3, "disagree": 0}, "on_each_pair's_order": {"agree": 2, "disagree": 0, "too_close_to_tell": 1}}, "r²SCAN against PBEsol": {"on_each_member's_sign": {"agree": 3, "disagree": 0}, "on_each_pair's_order": {"agree": 2, "disagree": 0, "too_close_to_tell": 1}, "mean_difference": -0.0567, "mean_absolute_difference_as_percent_of_the_mean_size": 24.3, "mean_absolute_difference_in_changes_between_members_as_percent_of_their_mean_size": 23.1}, "RPBE against PBEsol": {"on_each_member's_sign": {"agree": 3, "disagree": 0}, "on_each_pair's_order": {"agree": 3, "disagree": 0}, "mean_difference": -0.0133, "mean_absolute_difference_as_percent_of_the_mean_size": 5.7, "mean_absolute_difference_in_changes_between_members_as_percent_of_their_mean_size": 15.4}}}]}